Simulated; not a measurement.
{"material": "amorphous Zr₈₁Ta₁₉ oxide", "family": "optical oxide films and glasses", "design": {"base": "Zr", "second": "Ta", "second_percent": 19, "third": null, "third_percent": 0, "fourth": null, "fourth_percent": 0}, "nominal_atomic_percent": {"O": 67.69, "Ta": 6.14, "Zr": 26.17}, "method": "One cell of this glass, which learned potentials quenched from the melt and DFT then relaxed. One cell's values scatter about the glass's. Springs kept the hot anions from pairing. So fast a quench leaves more disorder than a real glass has, and the composition may really crystallise or unmix. VASP then calculated the cells in r²SCAN+rVV10 at one k-point, without spin. A cell counts as relaxed if no force is over 0.15 eV/Å. A learned potential proposes how the ions follow a strain or a field, and directions in which it slides are pinned. That can leave one cell's modulus a fifth too high. The moduli are Voigt's averages, an upper bound. Neighbours are counted within 1.32 times the cation's usual distance to its three nearest anions, and their means are over the cations. The mean bond length averages each kind of bond's median. The formation energy is from the elements' crystals and molecules, whose runs had their own cutoff and k-meshes, with no correction. The electrons' responses are plain r²SCAN's. The spectrum is of independent electrons on a finer mesh, with the empty bands raised by HSE06's shift. Tauc's line is fitted where α is 30,000 to 200,000 per cm, and no gap is given where it ends well below the cells' lowest transitions. The index is at 633 nm, from ε∞ in a finite field, with that spectrum's dispersion.", "check_against_measurements": {"summary": "Against measurements on dense films and bulk glasses of oxides and oxynitrides, this method's mean error, and its root-mean-square error in a change, were: density 1% low and 5% (45 cases); Young's modulus 18% low and 21% (29 cases); index 1% high and 3% (34 cases); dielectric constant κ 3% low and 37% (76 cases); Tauc gap 13% low and 23% (31 cases, and 1 with no value). Over amorphous materials of all sorts, they were 1% high and 2% for 50 bond lengths, and 1% high and 13% for 53 coordination numbers. No formation energy or thermal conductivity was compared.", "properties": {"density": {"bar": "met", "least_change_taken_as_resolved": "12%"}, "Young's modulus": {"bar": "missed, with an error in a change of 21% (23% among films), against a bar of 11% and 64% for predicting no change", "least_change_taken_as_resolved": "26%"}, "refractive index": {"bar": "missed, with an error in a change of 4.1% among films, against a bar of 3.5% and 19% for predicting no change", "least_change_taken_as_resolved": "7%"}, "dielectric constant κ": {"bar": "missed, with an error in a change of 37% (45% among films), against a bar of 15% and 90% for predicting no change", "least_change_taken_as_resolved": "57%"}, "Tauc gap": {"bar": "missed, with an error in a change of 23%, against a bar of 9% and 39% for predicting no change", "least_change_taken_as_resolved": "26%"}, "mean bond length": {"bar": "missed, with an error in a change of 2.7% among films, against a bar of 2% and 22% for predicting no change", "least_change_taken_as_resolved": "4%"}, "mean coordination number": {"bar": "missed, with an error in a change of 13% (15% among films), against a bar of 10% and 69% for predicting no change", "least_change_taken_as_resolved": "17%"}}}, "known_limit": "In the comparison with measurements, five of nine films with much La or Zr had a calculated κ of 1.6 to 1.8 times the measured one, though two of LaLuO₃ had a third too little. So a rise in κ that comes from adding either may not be real.", "atoms_in_the_cell": {"O": 67, "Ta": 6, "Zr": 26}, "density_g_per_cm3": 6.086, "youngs_modulus_gpa": 112.916, "mean_coordination": 6.344, "mean_bond_length_angstrom": 2.106, "formation_energy_ev_per_atom": -3.519, "static_dielectric_constant": 22.654, "refractive_index": 2.187, "tauc_gap_ev": 4.884, "bulk_modulus_gpa": 119.891, "shear_modulus_gpa": 42.038, "electronic_dielectric_constant": 4.612, "hse06_gap_between_levels_at_gamma_ev": 4.694, "failures": [], "structure_from_the_learned_potential": {"cubic_cell_side_angstrom": 10.758, "positions_angstrom": {"O": [[4.395, 0.843, 1.075], [1.896, 7.374, 2.739], [9.845, 3.741, 6.541], [6.086, 2.948, 2.583], [1.931, 6.047, 5.261], [7.188, 5.685, 6.11], [4.155, 6.736, 6.472], [10.044, 6.429, 6.001], [6.753, 7.027, 9.533], [1.979, 2.279, 1.39], [3.864, 9.377, 6.372], [0.631, 5.305, 8.456], [8.467, 1.142, 6.277], [7.331, 10.323, 8.222], [9.093, 5.35, 9.688], [0.236, 9.997, 7.421], [3.13, 8.766, 0.491], [10.616, 3.152, 10.559], [0.681, 8.387, 4.956], [5.257, 4.086, 0.437], [6.301, 8.997, 4.514], [7.769, 3.759, 8.271], [6.58, 6.305, 3.441], [3.115, 6.341, 8.943], [10.29, 5.796, 1.648], [4.533, 8.878, 8.903], [9.243, 8.05, 8.374], [9.701, 10.754, 2.691], [6.448, 8.09, 6.917], [1.409, 10.235, 2.187], [3.047, 3.358, 9.62], [7.242, 5.475, 1.153], [3.287, 1.639, 7.139], [4.127, 7.334, 3.995], [5.828, 0.696, 6.218], [4.942, 4.211, 4.483], [4.37, 9.523, 2.583], [4.741, 0.978, 3.889], [8.843, 10.24, 10.654], [2.938, 0.392, 9.616], [6.057, 9.745, 0.121], [2.951, 4.268, 6.738], [7.348, 0.645, 4.04], [0.74, 8.182, 10.451], [0.251, 0.543, 0.05], [1.513, 7.688, 7.171], [7.738, 2.97, 10.71], [5.197, 5.029, 8.849], [7.427, 8.616, 2.17], [3.38, 4.585, 2.477], [4.5, 6.521, 1.164], [7.375, 0.921, 1.447], [1.599, 5.227, 0.362], [5.904, 3.049, 6.683], [2.341, 10.209, 4.439], [9.061, 7.719, 0.337], [9.106, 5.793, 3.825], [0.852, 4.484, 3.615], [9.07, 9.163, 5.711], [2.587, 2.212, 4.206], [0.729, 2.267, 8.187], [10.732, 0.756, 4.918], [10.256, 8.311, 2.787], [9.782, 2.592, 2.231], [5.596, 1.94, 9.227], [9.114, 1.64, 8.781], [8.033, 3.323, 4.561]], "Ta": [[0.371, 9.919, 3.747], [2.074, 5.848, 7.411], [3.575, 7.841, 2.144], [10.263, 8.253, 6.874], [8.734, 4.944, 5.52], [4.198, 9.967, 10.356]], "Zr": [[6.371, 10.14, 2.579], [9.811, 3.723, 8.633], [7.676, 8.921, 9.697], [9.155, 1.538, 0.41], [3.522, 5.067, 10.579], [7.056, 4.922, 9.916], [10.46, 9.381, 0.813], [6.097, 2.425, 4.69], [3.002, 0.879, 2.648], [0.642, 3.853, 1.7], [4.297, 3.133, 7.935], [5.97, 2.144, 0.648], [7.188, 9.902, 6.113], [3.767, 0.45, 5.711], [9.109, 1.577, 3.907], [8.302, 6.819, 2.127], [7.172, 1.76, 7.906], [10.362, 1.016, 7.081], [0.312, 6.512, 3.839], [2.857, 4.195, 4.397], [10.67, 6.404, 10.452], [2.746, 8.136, 5.393], [5.861, 7.102, 5.15], [5.469, 4.872, 2.461], [5.139, 7.123, 8.241], [1.612, 1.81, 10.007]]}}, "structure_relaxed_by_dft": {"cubic_cell_side_angstrom": 10.731, "positions_angstrom": {"O": [[4.378, 0.841, 1.081], [1.875, 7.361, 2.747], [9.833, 3.682, 6.515], [6.068, 2.939, 2.58], [1.92, 6.031, 5.252], [7.15, 5.661, 6.099], [4.114, 6.699, 6.461], [10.013, 6.402, 6.006], [6.732, 7.004, 9.519], [1.967, 2.268, 1.396], [3.871, 9.326, 6.348], [0.633, 5.305, 8.44], [8.438, 1.142, 6.256], [7.324, 10.284, 8.197], [9.071, 5.339, 9.671], [0.244, 10.0, 7.377], [3.134, 8.755, 0.462], [10.595, 3.147, 10.533], [0.669, 8.354, 4.957], [5.249, 4.066, 0.433], [6.285, 8.968, 4.49], [7.76, 3.761, 8.225], [6.581, 6.301, 3.426], [3.113, 6.343, 8.938], [10.271, 5.791, 1.65], [4.573, 8.866, 8.869], [9.243, 8.024, 8.375], [9.663, 10.72, 2.676], [6.429, 8.054, 6.889], [1.392, 10.184, 2.191], [3.041, 3.344, 9.616], [7.239, 5.438, 1.156], [3.274, 1.633, 7.108], [4.112, 7.296, 3.968], [5.814, 0.682, 6.218], [4.938, 4.228, 4.475], [4.329, 9.502, 2.588], [4.731, 0.962, 3.878], [8.817, 10.225, 10.633], [2.934, 0.406, 9.561], [6.051, 9.783, 0.128], [2.942, 4.248, 6.719], [7.317, 0.64, 4.043], [0.754, 8.181, 10.427], [0.254, 0.535, 0.067], [1.512, 7.68, 7.159], [7.713, 2.954, 10.652], [5.181, 4.999, 8.822], [7.38, 8.593, 2.123], [3.372, 4.583, 2.45], [4.506, 6.516, 1.149], [7.377, 0.938, 1.471], [1.589, 5.219, 0.351], [5.878, 3.03, 6.668], [2.314, 10.178, 4.443], [9.045, 7.706, 0.335], [9.075, 5.751, 3.83], [0.854, 4.468, 3.615], [9.061, 9.13, 5.679], [2.602, 2.213, 4.196], [0.742, 2.28, 8.177], [10.696, 0.766, 4.885], [10.19, 8.282, 2.802], [9.754, 2.598, 2.219], [5.572, 1.901, 9.207], [9.102, 1.633, 8.763], [7.998, 3.317, 4.548]], "Ta": [[0.352, 9.884, 3.76], [2.091, 5.84, 7.388], [3.549, 7.828, 2.12], [10.259, 8.241, 6.871], [8.707, 4.918, 5.532], [4.198, 9.97, 10.303]], "Zr": [[6.342, 10.12, 2.581], [9.8, 3.721, 8.616], [7.65, 8.902, 9.695], [9.133, 1.534, 0.41], [3.515, 5.059, 10.563], [7.045, 4.909, 9.885], [10.428, 9.363, 0.829], [6.078, 2.42, 4.677], [2.977, 0.874, 2.641], [0.622, 3.865, 1.694], [4.283, 3.113, 7.924], [5.958, 2.132, 0.648], [7.181, 9.872, 6.09], [3.77, 0.428, 5.696], [9.072, 1.58, 3.878], [8.281, 6.804, 2.131], [7.16, 1.741, 7.894], [10.345, 1.055, 7.048], [0.296, 6.486, 3.838], [2.859, 4.197, 4.392], [10.656, 6.406, 10.403], [2.735, 8.107, 5.361], [5.836, 7.074, 5.131], [5.464, 4.871, 2.447], [5.13, 7.092, 8.218], [1.605, 1.809, 9.996]]}}, "run_times": ["melt and quench on the learned potential PET-MAD-S 1.6 (with VASP's single points, to correct its pressure), 6 runs (99 atoms): 3,419 to 7,706 s each on 4 vCPUs (AMD EPYC, Intel Xeon).", "r²SCAN+rVV10 relaxation in VASP, 6 runs (99 atoms): 344 to 1,109 s each on 16 vCPUs (AMD EPYC, Intel Xeon).", "r²SCAN response to a field in VASP, 4 runs (99 atoms): 1,008 to 2,442 s each on 16 vCPUs (AMD EPYC, Intel Xeon).", "r²SCAN+rVV10 force constants in VASP, 4 runs (99 atoms): 473 to 808 s each on 16 vCPUs (AMD EPYC, Intel Xeon).", "r²SCAN+rVV10 elastic constants in VASP, 6 runs (99 atoms): 885 to 1,201 s each on 16 vCPUs (AMD EPYC, Intel Xeon).", "HSE06 levels in VASP, 4 runs (99 atoms): 168 to 422 s each on 16 vCPUs (AMD EPYC, Intel Xeon).", "r²SCAN optical spectrum in VASP, 4 runs (99 atoms): 597 to 1,136 s each on 16 vCPUs (AMD EPYC, Intel Xeon)."]}